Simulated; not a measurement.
{"formula": "ZnS", "space_group": "R3m", "property": "effective masses", "method": {"name": "r²SCAN without spin–orbit coupling or phonons, as the bare bands' conductivity masses, averaged over each edge's carriers at 300 K", "program": "The DFT code and BoltzTraP2 26.3.1", "known_error": "In our tests against HSE06 with spin–orbit coupling, r²SCAN's mean masses were 8% off for the electrons of 12 semiconductors and 13% off for the holes of nine, which were mostly too light."}, "notes": ["A carrier's mass is the harmonic mean over directions.", "The distance to the next band is the least at one k-point, among the states within 0.1 eV of the edge.", "Spin–orbit coupling splits a degenerate valence top, and can make the holes' density-of-states mass lighter.", "The remaining notes are on the crystal's structure and ground state.", "A crystal with this formula and space group has been made, but this one began from another, predicted structure, and needn't have the same arrangement of atoms.", "The gap in r²SCAN is typically 20 to 30% too narrow, by our tests."], "structure": {"cell": {"a": 3.809, "c": 56.071}, "sites": [["Zn", "3a", 0, 0, 0], ["Zn", "3a", 0, 0, 0.1112], ["Zn", "3a", 0, 0, 0.2223], ["Zn", "3a", 0, 0, 0.3889], ["Zn", "3a", 0, 0, 0.6112], ["Zn", "3a", 0, 0, 0.8334], ["S", "3a", 0, 0, 0.0416], ["S", "3a", 0, 0, 0.1528], ["S", "3a", 0, 0, 0.264], ["S", "3a", 0, 0, 0.4306], ["S", "3a", 0, 0, 0.6528], ["S", "3a", 0, 0, 0.8751]], "relaxed_in": "r²SCAN", "starting_structure": "a calculated one from the Materials Project"}, "values": {"electron_mass_mₑ": 0.21, "electron_masses_by_direction_mₑ": {"in the ab plane": 0.21, "along c": 0.2}, "electron_density_of_states_mass_mₑ": 0.2, "effective_density_of_conduction_states_at_300_K_per_cm3": 2.2e+18, "conduction_bottom_at": "Γ", "distance_to_the_next_conduction_band_eV": 0.77, "hole_mass_mₑ": 1.1, "hole_masses_by_direction_mₑ": {"in the ab plane": 0.98, "along c": 1.3}, "hole_density_of_states_mass_mₑ": 1.8, "effective_density_of_valence_states_at_300_K_per_cm3": 6.2e+19, "valence_top_at": "Γ", "distance_to_the_next_valence_band_eV": 0.0}, "measured": ["Measured on ZnS (phase not stated): electron mass 0.28 m_e (at Γ).", "Measured on ZnS (wurtzite, P63mc): electron mass 0.28 m_e (in the basal plane).", "Measured on ZnS (wurtzite, P63mc): electron mass 0.28 m_e (along c).", "Measured on ZnS (F-43m): electron mass 0.2 m_e (infrared cyclotron resonance in pulsed fields).", "Measured on ZnS (phase not stated): hole mass 0.59 m_e.", "Measured on ZnS (wurtzite, P63mc): hole mass 0.51 m_e (in the basal plane).", "Measured on ZnS (P63mc): hole mass 1.4 m_e (along c, top).", "Measured on ZnS (phase not stated): hole mass 0.58 m_e (300 K, zincblende and wurtzite not distinguished).", "Measured on ZnS (hexagonal): hole mass 0.49 m_e (in the basal plane, heavy hole).", "Measured on ZnS (hexagonal): hole mass 1.4 m_e (along c, heavy hole).", "Measured on ZnS (P63mc): hole mass 0.49 m_e (in the basal plane, top).", "Measured on ZnS (wurtzite, P63mc): hole mass 1.4 m_e (along c)."], "ground_state": {"method": "r²SCAN", "program": "dft", "energy_above_hull_meV_per_atom": 0, "magnetic_order": "none"}, "notes_on_the_results": {"notes": ["Two bands meet at the valence top, to within 5 meV."]}, "run_times": {"this_property": ["r²SCAN single point with band energies, 2 runs (12 atoms, 49 k-points): 17 s (bands at 32 k-points) and 24 s (bands at 61 k-points) on 4 vCPUs (Intel Xeon).", "r²SCAN single point with band energies, 4 runs (12 atoms, 49 k-points): from 7 s (bands at 136 k-points) to 19 s (bands at 151 k-points) on 16 vCPUs, summing to 46 s.", "BoltzTraP2, band interpolation and Boltzmann transport (12 atoms, 10 bands, 356 irreducible k-points): 14 s on 4 vCPUs (Intel Xeon).", "Together these used 16 vCPU-minutes."]}}